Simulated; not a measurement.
{"formula": "PdCr2Se4", "space_group": "Fd-3m", "property": "relaxed structure and formation energy", "method": {"name": "r²SCAN", "program": "dft", "known_error": "On magnetic metals in our tests, it missed measured formation enthalpies by 0.08 eV per atom and volumes by 2% on average. Its competing phases and elements may have used any of our builds. Put on one zero, their energies agreed within 0.13 meV per atom in nine of ten, but about one magnetic run in fifty ended in another state."}, "notes": ["A learned potential took the relaxation's first steps, and DFT finished it. No distortion of lower symmetry was looked for, except any that an order of spins or orbitals brings, so the crystal may be unstable against one.", "The hull is built from a list of measured and predicted phases of these elements, in the same method. Most of those were relaxed by a learned potential and then loosely by DFT, which in a few left the potential's cell as it was.", "In our tests the cohesive energies of 22 transition metals missed by 0.4 eV per atom on average, and a compound carries its elements' errors in proportion.", "The states at the Fermi level are averaged over about 0.1 eV.", "Our list of phases has no other structure of this formula, so none was compared.", "Without a U, r²SCAN can turn an insulating sulfide or selenide with moments into a metal, as r²SCAN did GaV₄S₈ in our tests, though most such metals had no gap in HSE06 either.", "r²SCAN can give a metal moments that are too large, or that the real one lacks, and can choose the wrong order."], "values": {"formation_energy_eV_per_atom": -0.635, "energy_above_hull_meV_per_atom": 72, "cohesive_energy_eV_per_atom": 3.66, "band_gap_eV": 0.0, "states_at_fermi_level_per_eV_per_atom": 0.45, "unenhanced_sommerfeld_coefficient_mJ_per_K2_per_mol_of_atoms": 1.07, "density_g_per_cm3": 6.03, "volume_Å3_per_atom": 20.72, "magnetic_order": "ferrimagnetic", "kind_of_order_is_decided_in_this_method": true, "net_moment_μB_per_formula_unit": 5.06, "dimensions_of_bonding": 3, "is_polar": false, "nearest_neighbours_Å": {"Pd–Se": 2.47, "Cr–Se": 2.52}, "neighbours": {"Pd": "4 Se at 2.47 Å [PdSe₄ tetrahedron]", "Cr": "6 Se at 2.52 Å [CrSe₆ octahedron, angles 85 to 95°]", "Se": "1 Pd at 2.47 Å and 3 Cr at 2.52 Å"}, "shortest_distances_of_other_pairs_Å": {"Cr–Cr": 3.71}, "lowest_mixture_of_other_formulas": [{"formula": "Cr2Se3", "space_group": "R-3", "share_of_atoms": 0.714, "formation_energy_eV_per_atom": -0.834, "structure_is_from": "the Materials Project"}, {"formula": "PdSe", "space_group": "P4_2/m", "share_of_atoms": 0.286, "formation_energy_eV_per_atom": -0.389, "structure_is_from": "the Materials Project"}], "energy_above_that_mixture_meV_per_atom": 72}, "structure": {"origin_choice": 2, "cell": {"a": 10.507}, "sites": [["Pd", "8a", 0.125, 0.125, 0.125], ["Cr", "16d", 0.5, 0.5, 0.5], ["Se", "32e", 0.2606, 0.2606, 0.2606]], "relaxed_in": "r²SCAN", "before_relaxation": {"source": "a calculated one from the Alexandria database", "space_group": "Fd-3m", "origin_choice": 2, "cell": {"a": 10.519}, "sites": [["Pd", "8a", 0.125, 0.125, 0.125], ["Cr", "16d", 0.5, 0.5, 0.5], ["Se", "32e", 0.261, 0.261, 0.261]]}}, "notes_on_the_results": {"notes": ["Through its 4 Se, Pd shares corners with 12 Cr. Through its 6 Se, Cr shares edges with 6 Cr, and corners with 6 Pd.", "The formation energy is relative to fcc Pd (ferromagnetic in r²SCAN, unlike the real metal; the moments lower that metal by about 10 meV per Pd atom), antiferromagnetic bcc Cr and trigonal Se."]}, "run_times": {"relaxation_and_ground_state": ["The learned potential PET-OMat, first guess at the structure, which DFT may not use (14 atoms): 11 s on 4 vCPUs (AMD EPYC).", "r²SCAN single point, 3 runs (14 atoms): from 10 s (3×3×3 k-mesh, spin-polarised) to 18 s (6×6×6 k-mesh, spin-polarised, light settings) on 4 vCPUs (AMD EPYC), summing to 39 s.", "r²SCAN single point, 6 runs (spin-polarised): from 10 s (14 atoms, 7×7×7 k-mesh) to 63 s (28 atoms, 196 k-points) on 16 vCPUs, summing to 3.6 min.", "r²SCAN relaxation, 2 runs (spin-polarised, 5 steps): 12 s (14 atoms, 5×5×5 k-mesh) and 31 s (28 atoms, 64 k-points) on 16 vCPUs (AMD EPYC).", "r²SCAN single point with band energies (14 atoms, 7×7×7 k-mesh, bands at 47 k-points, spin-polarised): 25 s on 16 vCPUs (Intel Xeon).", "Together these used 80 vCPU-minutes."]}}